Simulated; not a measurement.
{"material": "amorphous SiO₂/largely crystalline HfO₂ with an oxide layer of 75% Li and 25% Dy", "family": "dipole layers between amorphous silica and largely crystalline hafnia", "design": {"dopant": "Li", "codopant": "Dy", "share": 25}, "added_cations_1e14_per_cm2": {"Dy": 1.81, "Li": 5.44}, "method": "Learned potentials made this structure. NEP89 quenched the two films, and PET-MAD relaxed them, and then, with every mass set to 25 u, melted the middle of the stack at 5000 K, held it at 3200 K for 4.5 ps, cooled it to 1400 K in 9 ps and then to 100 K, and relaxed it. r²SCAN in our DFT code at 500 eV (PAW, Γ point, dipole correction) then relaxed it for up to 12 steps, towards 0.12 eV/Å. Atoms tagged 0 stayed where the potentials put them, and those tagged 2 moved as one body. The undoped stacks' and crystalline oxides' values were calculated beforehand in our DFT code, with the same PAW files. A threshold shift is the vacuum step of a blank, which is the same stack with a layer of HfO₂, less this stack's. The learned potential is poor for open 4f shells, so it melted Y in place of Dy, and only the DFT relaxation tells the two apart. There Dy is trivalent, with its 4f electrons held in the core, so their levels are left out of the gap.", "check_against_measurements": "This method missed its check: for six elements, differences between mean shifts were 0.32 V off, where 0.25 was allowed and predicting no change gives 0.44. That supports a large change's direction, and not its size. The other quantities are unchecked. Measured with Dy alone, in other stacks: about −0.25 V from a 1 nm cap, of which an unknown share reached the interface (Van Elshocht et al., Journal of Vacuum Science and Technology B 27, 209, 2009). No measured shift was compared for Li.", "limits": "There is no silicon channel, gate metal or fixed charge, and the layer was put at the interface by hand. The potentials have no explicit long-range electrostatics. PET-MAD's energies favour large dipoles more than r²SCAN's do, so it probably exaggerates differences between layers. The slab's free faces can set its gap. The melt's height is fixed by an assumed volume for each oxide, which the added thickness mostly repeats.", "note": "This is one small glass. Its step scatters from glass to glass by 0.6 to 1.2 V, depending on the layer, so only the mean of many is a prediction. A state's shares are as our DFT code divides it among the atoms, and another division would give other shares.", "caution": "Some of these results are doubtful; see the notes after them.", "zero_of_the_shifts": "The blank only adds HfO₂ to HfO₂, which should shift nothing, yet its vacuum step lies 0.26 ± 0.05 V from that of the stack with no layer, for an unknown cause. So the zero of these shifts is unsure by about that much, and those from the blank were mostly more negative than the measured ones.", "threshold_shift_of_all_cells_V": {"mean": -0.707, "standard_error": 0.075, "cells": 128, "mean_from_the_stack_with_no_layer": -0.443}, "r2SCAN": {"vacuum_step_hafnia_less_silica_eV": -1.413, "slab_gap_eV": 3.632, "highest_filled_state_shares": {"O": 0.95, "Si": 0.02, "Hf": 0.01, "Li": 0.01, "Dy": 0.01}, "lowest_empty_state_shares": {"O": 0.4, "Si": 0.0, "Hf": 0.6, "Li": 0.0, "Dy": 0.0}, "threshold_shift_V": 0.529, "largest_force_left_eV_per_angstrom": 0.078, "dopants": {"Dy": {"effective_coordination_number": 5.41, "oxygen_bond_angstrom": 2.236, "share_of_its_oxygens_on_Si": 0.2, "share_of_its_oxygens_on_Hf": 0.8}, "Li": {"effective_coordination_number": 3.17, "oxygen_bond_angstrom": 1.957, "share_of_its_oxygens_on_Si": 0.78, "share_of_its_oxygens_on_Hf": 0.33}}, "Si_O_Si_bridges": 45, "oxygens_on_one_Si": 7, "O_O_bonds": 0}, "structure_from_the_learned_potentials": {"cell_angstrom": [10.5, 10.5, 27.0], "elements": "O Si O O O O Si O O O Si O O Si O O Si Si Si O O Si O O O Si Si O Si O O O Si O O Si Si O O Si O Si O Si O O O O Si Si O O Si O O Si O O Si O O O O O O O Si O O O Si O O O Hf O O O O O Hf O O Hf O O Hf O O O Hf O O O Hf O O O Hf O Hf O O O O O O O O O O O Hf O O Hf Hf Hf O O Hf O O Hf Hf Hf Hf Hf Hf Hf O O O Hf Hf Hf O O O O O O Hf O Li Li Dy Li Li O Li Li O O O O Dy O", "tags": "01001000101100110111010010110011010010011000100000010010000101110110111111221222111211221221211221211122211212222211212222212122211111112111121211111111111111", "positions_angstrom": [[7.891, 5.193, 6.188], [8.598, 2.009, 11.117], [6.822, 0.282, 7.918], [1.609, 0.13, 7.868], [1.898, 1.881, 10.076], [0.536, 1.276, 5.747], [8.693, 3.921, 6.852], [8.406, 7.182, 7.889], [3.39, 9.163, 11.687], [0.491, 7.145, 7.781], [8.637, 4.908, 10.541], [7.649, 1.81, 9.776], [2.058, 3.404, 5.238], [9.74, 7.282, 8.828], [9.701, 6.102, 9.945], [6.981, 8.894, 9.865], [4.563, 2.6, 8.126], [2.08, 8.574, 10.942], [3.651, 4.577, 12.992], [8.515, 5.395, 12.086], [5.439, 8.671, 7.621], [10.178, 10.224, 10.053], [3.94, 5.146, 5.099], [1.858, 6.798, 5.508], [2.026, 5.258, 9.471], [4.308, 0.776, 5.798], [5.667, 5.744, 10.945], [1.163, 9.886, 10.596], [6.03, 9.64, 8.771], [7.02, 7.79, 5.715], [5.887, 9.781, 12.051], [3.992, 1.201, 11.697], [7.302, 1.797, 8.184], [9.699, 8.795, 9.463], [4.41, 7.724, 5.353], [0.564, 7.515, 6.185], [6.869, 8.584, 11.486], [9.622, 7.086, 5.557], [4.414, 2.258, 5.049], [3.193, 2.365, 10.906], [9.342, 0.496, 11.241], [1.221, 1.483, 8.67], [6.127, 2.892, 8.224], [3.434, 6.524, 5.835], [6.934, 4.894, 10.267], [3.928, 3.719, 7.172], [5.436, 10.142, 5.44], [4.317, 1.161, 7.389], [8.194, 6.815, 6.309], [3.628, 3.622, 5.583], [8.135, 2.38, 6.9], [5.108, 4.768, 12.169], [0.884, 2.815, 6.167], [3.536, 6.479, 7.445], [10.197, 1.011, 9.012], [1.424, 10.497, 6.246], [8.848, 4.271, 8.413], [2.868, 0.084, 5.51], [5.616, 8.594, 6.004], [9.407, 3.412, 10.741], [0.703, 9.109, 5.928], [6.099, 7.142, 11.611], [2.866, 3.503, 11.986], [4.833, 10.273, 9.687], [10.112, 3.799, 6.079], [4.209, 2.816, 9.699], [3.13, 6.316, 9.045], [1.507, 2.741, 7.683], [4.564, 5.979, 9.802], [8.176, 8.48, 12.381], [4.529, 10.223, 11.299], [2.613, 7.785, 9.631], [6.777, 8.482, 18.181], [8.166, 0.79, 16.201], [10.235, 0.488, 20.421], [8.487, 9.872, 20.134], [10.191, 1.185, 18.184], [6.735, 9.55, 21.946], [8.486, 7.148, 19.942], [8.482, 1.899, 19.935], [1.455, 7.228, 13.962], [3.726, 4.069, 14.529], [0.032, 5.772, 14.131], [4.984, 8.403, 21.524], [10.298, 6.006, 18.259], [6.7, 0.673, 18.329], [1.483, 8.404, 21.527], [1.483, 4.626, 20.137], [5.133, 8.532, 16.234], [4.984, 9.873, 20.132], [8.484, 3.15, 21.521], [1.338, 3.434, 16.534], [8.485, 4.624, 20.135], [3.48, 3.136, 17.644], [8.606, 7.498, 17.784], [3.235, 1.857, 21.891], [3.239, 7.108, 21.899], [10.317, 8.39, 14.409], [6.734, 5.737, 20.426], [1.496, 0.318, 16.305], [10.03, 9.956, 15.66], [6.41, 3.076, 17.342], [4.982, 4.625, 20.136], [6.731, 7.109, 21.894], [6.733, 1.858, 21.889], [3.22, 5.915, 18.289], [8.765, 3.647, 16.807], [4.98, 7.15, 19.939], [3.145, 8.437, 17.834], [4.982, 1.899, 19.935], [10.23, 1.856, 21.894], [1.484, 9.874, 20.134], [3.234, 0.488, 20.42], [1.481, 7.152, 19.945], [1.789, 6.206, 16.111], [8.326, 1.997, 17.746], [8.486, 8.402, 21.525], [3.196, 4.672, 16.392], [3.233, 9.55, 21.947], [1.48, 1.901, 19.937], [4.983, 3.15, 21.521], [10.236, 9.549, 21.95], [10.231, 7.107, 21.903], [1.479, 7.265, 17.878], [10.234, 5.74, 20.429], [1.574, 1.81, 17.682], [1.482, 3.152, 21.523], [6.736, 0.486, 20.419], [3.233, 5.74, 20.428], [6.666, 9.821, 16.704], [2.565, 8.629, 14.905], [3.217, 0.641, 18.279], [4.95, 0.58, 16.24], [6.99, 4.835, 16.425], [5.03, 7.18, 17.796], [4.94, 1.839, 17.835], [6.733, 4.298, 21.949], [6.802, 5.98, 18.26], [1.215, 7.678, 11.963], [7.196, 4.952, 14.518], [5.019, 5.636, 16.438], [10.233, 4.297, 21.951], [3.326, 9.716, 16.317], [3.232, 4.298, 21.951], [7.277, 4.074, 12.929], [8.293, 1.518, 14.036], [8.557, 6.696, 13.779], [1.521, 5.693, 11.313], [9.588, 9.692, 12.857], [7.696, 2.284, 12.392], [0.373, 4.574, 8.893], [6.185, 3.076, 10.277], [8.266, 8.8, 16.103], [2.771, 5.913, 12.974], [10.432, 8.519, 17.541], [8.514, 6.266, 16.238], [10.345, 4.944, 16.113], [9.779, 0.507, 14.142]]}, "structure_after_r2SCAN": {"cell_angstrom": [10.5, 10.5, 27.0], "elements": "O Si O O O O Si O O O Si O O Si O O Si Si Si O O Si O O O Si Si O Si O O O Si O O Si Si O O Si O Si O Si O O O O Si Si O O Si O O Si O O Si O O O O O O O Si O O O Si O O O Hf O O O O O Hf O O Hf O O Hf O O O Hf O O O Hf O O O Hf O Hf O O O O O O O O O O O Hf O O Hf Hf Hf O O Hf O O Hf Hf Hf Hf Hf Hf Hf O O O Hf Hf Hf O O O O O O Hf O Li Li Dy Li Li O Li Li O O O O Dy O", "tags": "01001000101100110111010010110011010010011000100000010010000101110110111111221222111211221221211221211122211212222211212222212122211111112111121211111111111111", "positions_angstrom": [[7.891, 5.193, 6.188], [8.669, 1.973, 11.061], [6.822, 0.282, 7.918], [1.609, 0.13, 7.868], [1.889, 1.847, 10.085], [0.536, 1.276, 5.747], [8.693, 3.921, 6.852], [8.406, 7.182, 7.889], [3.391, 9.125, 11.652], [0.491, 7.145, 7.781], [8.715, 4.786, 10.255], [7.635, 1.808, 9.777], [2.058, 3.404, 5.238], [9.74, 7.282, 8.828], [9.814, 6.038, 9.838], [6.99, 8.892, 9.851], [4.563, 2.6, 8.126], [2.126, 8.546, 10.82], [3.853, 4.539, 12.812], [8.581, 5.282, 11.826], [5.439, 8.671, 7.621], [10.195, 10.202, 9.999], [3.94, 5.146, 5.099], [1.858, 6.798, 5.508], [2.15, 5.27, 9.499], [4.308, 0.776, 5.798], [5.806, 5.724, 10.806], [1.176, 9.845, 10.535], [6.03, 9.64, 8.771], [7.02, 7.79, 5.715], [5.888, 9.707, 12.062], [3.992, 1.156, 11.71], [7.302, 1.797, 8.184], [9.675, 8.779, 9.454], [4.41, 7.724, 5.353], [0.564, 7.515, 6.185], [6.91, 8.556, 11.464], [9.622, 7.086, 5.557], [4.414, 2.258, 5.049], [3.201, 2.314, 10.895], [9.356, 0.445, 11.181], [1.221, 1.483, 8.67], [6.127, 2.892, 8.224], [3.434, 6.524, 5.835], [7.0, 4.887, 10.039], [3.928, 3.719, 7.172], [5.436, 10.142, 5.44], [4.317, 1.161, 7.389], [8.194, 6.815, 6.309], [3.628, 3.622, 5.583], [8.135, 2.38, 6.9], [5.277, 4.621, 11.938], [0.884, 2.815, 6.167], [3.536, 6.479, 7.445], [10.192, 0.993, 8.965], [1.424, 10.497, 6.246], [8.848, 4.271, 8.413], [2.868, 0.084, 5.51], [5.616, 8.594, 6.004], [9.515, 3.305, 10.594], [0.703, 9.109, 5.928], [6.221, 7.075, 11.579], [2.91, 3.504, 11.922], [4.841, 10.269, 9.695], [10.112, 3.799, 6.079], [4.21, 2.764, 9.693], [3.213, 6.349, 9.034], [1.507, 2.741, 7.683], [4.669, 6.054, 9.732], [8.253, 8.484, 12.313], [4.543, 10.184, 11.301], [2.714, 7.856, 9.491], [7.108, 8.431, 17.834], [8.475, 0.784, 15.839], [10.598, 0.424, 20.076], [8.851, 9.808, 19.789], [10.54, 1.111, 17.82], [7.099, 9.486, 21.6], [8.849, 7.084, 19.596], [8.846, 1.834, 19.589], [1.711, 7.194, 13.749], [4.012, 3.996, 14.318], [0.299, 5.713, 13.815], [5.348, 8.338, 21.178], [10.658, 5.958, 17.913], [7.06, 0.603, 17.981], [1.847, 8.34, 21.181], [1.847, 4.561, 19.791], [5.485, 8.489, 15.884], [5.347, 9.809, 19.786], [8.847, 3.085, 21.175], [1.671, 3.409, 16.281], [8.848, 4.559, 19.789], [3.83, 3.066, 17.346], [8.965, 7.464, 17.457], [3.599, 1.793, 21.545], [3.602, 7.044, 21.554], [10.596, 8.373, 14.144], [7.098, 5.673, 20.08], [1.878, 0.308, 15.984], [10.428, 9.953, 15.379], [6.772, 3.043, 17.094], [5.346, 4.56, 19.79], [7.094, 7.045, 21.548], [7.097, 1.793, 21.543], [3.544, 5.86, 17.966], [9.096, 3.577, 16.43], [5.344, 7.085, 19.594], [3.522, 8.385, 17.521], [5.346, 1.834, 19.589], [10.594, 1.792, 21.548], [1.847, 9.81, 19.788], [3.597, 0.424, 20.074], [1.844, 7.087, 19.599], [2.1, 6.158, 15.786], [8.67, 1.945, 17.402], [8.849, 8.337, 21.18], [3.515, 4.636, 16.156], [3.596, 9.486, 21.601], [1.844, 1.837, 19.591], [5.346, 3.085, 21.175], [10.599, 9.484, 21.604], [10.595, 7.042, 21.557], [1.836, 7.236, 17.544], [10.597, 5.675, 20.083], [1.937, 1.766, 17.366], [1.846, 3.087, 21.177], [7.1, 0.422, 20.073], [3.596, 5.675, 20.082], [7.019, 9.773, 16.347], [2.828, 8.584, 14.699], [3.59, 0.567, 17.937], [5.311, 0.557, 15.89], [7.325, 4.794, 16.155], [5.38, 7.158, 17.457], [5.305, 1.784, 17.495], [7.097, 4.233, 21.603], [7.17, 5.94, 17.942], [1.304, 7.535, 11.751], [7.402, 4.976, 14.261], [5.35, 5.592, 16.166], [10.597, 4.232, 21.605], [3.692, 9.692, 16.015], [3.596, 4.233, 21.605], [7.395, 4.031, 12.745], [8.658, 1.53, 13.942], [8.791, 6.592, 13.482], [1.596, 5.576, 11.291], [9.734, 9.654, 12.712], [7.844, 2.25, 12.38], [0.573, 4.685, 8.793], [6.169, 3.096, 10.283], [8.667, 8.796, 15.85], [3.079, 5.932, 12.797], [10.806, 8.491, 17.258], [8.848, 6.23, 15.918], [10.674, 4.891, 15.804], [10.192, 0.534, 13.887]]}, "notes_on_the_results": {"known_limit": "Where our DFT code holds a lanthanide's 4f shell in the core, it uses pslibrary's PAW files with an added f projector. That projector was set by agreement with VASP, so a repeat in VASP isn't wholly independent. "}, "run_times": ["melt and quench of 2 cells with the learned potential PET-MAD, 64 runs (158 atoms): 2,567 to 4,824 s each on 4 vCPUs (AMD EPYC, Intel Xeon).", "r²SCAN relaxation in our DFT code, 128 runs (158 atoms): 110 to 700 s each on 16 vCPUs (AMD EPYC, Intel Xeon).", "HSE06 single point in our DFT code, 4 runs (158 atoms): 462 to 659 s each on 16 vCPUs (AMD EPYC)."]}